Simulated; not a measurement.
{"formula": "WTe0.733Se1.267", "space_group": "P6_3/mmc", "property": "random alloy", "of": {"alloy": "W(Te1-xSex)2", "x": 0.633}, "method": {"name": "r²SCAN+rVV10 on a special quasirandom cell of 90 atoms, at 0 K and without the entropy of mixing; the gap is HSE06's without spin–orbit coupling, self-consistent on one k-point, plus what a dense mesh adds in the end members, and with degenerate band edges averaged", "program": "The DFT code, and icet 4.0 for the arrangement", "known_error": "In our tests on 150 semiconductors to which it gave 1 to 4 eV, HSE06 missed the measured gap by 0.3 eV on average, and was up to about 1 eV too narrow in ionic ones; in 15 alloys, mostly of tetrahedral semiconductors, its bowing was 0.2 eV off on average."}, "notes": ["The distances are means over each shared site's 3 nearest atoms.", "The formation energy is relative to bcc W, trigonal Se and trigonal Te.", "Coordinates of k are in the reciprocal axes of the conventional cell."], "structure": {"cell": {"a": 3.382, "c": 13.775}, "sites": [["W", "2c", "1/3", "2/3", 0.25], [{"Te": 0.367, "Se": 0.633}, "4f", "1/3", "2/3", 0.6253]], "relaxed_in": "r²SCAN+rVV10", "starting_structure": "one between the relaxed WTe2 and WSe2, both begun in the structure of WTe2, which is a calculated one from the Materials Project"}, "values": {"band_gap_eV": 1.45, "band_gap_with_spin_orbit_eV": 1.35, "gap_type": "indirect", "valence_top_at": "Γ", "conduction_bottom_at": "near k = (0.2, 0.19, 0)", "least_direct_gap_eV": 1.8, "gaps_to_the_conduction_edge_at_other_points_eV": {"K": 1.77}, "bowing_at_this_x_eV": -0.01, "end_members_gaps_in_this_structure_eV": {"WTe2": 1.24, "WSe2": 1.53}, "mixing_energy_meV_per_atom": 17.4, "interaction_parameter_eV_per_shared_site": 0.113, "formation_energy_eV_per_atom": -0.402, "density_g_per_cm3": 9.19, "volume_Å3_per_atom": 22.74, "volume_above_vegards_law_percent": 1.4, "mean_nearest_neighbour_distances_Å": {"W–Te": 2.71, "W–Se": 2.54}}, "ground_state": {"method": "r²SCAN+rVV10", "program": "dft", "energy_above_hull_meV_per_atom": 29}, "notes_on_the_results": {"notes": ["The gap with spin–orbit coupling is HSE06's, less the 0.10 eV that the coupling takes from r²SCAN+rVV10's gap in this cell.", "The bowing is of the gap from Γ to near k = (0.2, 0.19, 0), which is 1.30 eV in WTe2 and 1.53 in WSe2.", "Among measured and predicted phases the hull is of WSe2 (P6_3/mmc) and WTe2 (Pmn2_1), and lies 12 meV per atom below the end members in this structure, from which the mixing energy is taken.", "The structure is the supercell's average, in WTe2's symmetry, and the atoms lie up to 0.25 Å from its sites. A learned potential took the relaxation's first steps, and DFT finished it."]}, "run_times": {"this_property": ["r²SCAN+rVV10 single point, 2 runs (6 atoms): 9 s (72 k-points) and 11 s (98 k-points, spin-polarised) on 4 vCPUs (AMD EPYC).", "r²SCAN+rVV10 relaxation, 2 runs (6 atoms): 14 s (363 k-points, 4 steps) and 15 s (98 k-points, 7 steps) on 4 vCPUs (AMD EPYC).", "r²SCAN+rVV10 single point with band energies, 3 runs (6 atoms, 98 k-points): from 8 s (bands at 14 k-points) to 13 s (bands at 53 k-points) on 4 vCPUs (AMD EPYC), summing to 31 s.", "r²SCAN+rVV10+SOC single point with band energies (6 atoms, 72 k-points, bands at 9 k-points): 20 s on 4 vCPUs (AMD EPYC).", "r²SCAN+rVV10+SOC single point with band energies (6 atoms, 72 k-points, with a search for the band edges over many further k-points): 5 s on 16 vCPUs (AMD EPYC).", "The learned potential PET-MAD, first guess at the structure, which DFT may not use (6 atoms): 9 s on 4 vCPUs (AMD EPYC).", "r²SCAN+rVV10 single point, 3 runs (6 atoms): from 10 s (98 k-points, spin-polarised) to 12 s (120 k-points) on 4 vCPUs (Intel Xeon), summing to 33 s.", "r²SCAN+rVV10 relaxation, 3 runs (6 atoms): from 8 s (98 k-points, 2 steps) to 15 s (98 k-points, 7 steps) on 4 vCPUs (Intel Xeon), summing to 34 s.", "r²SCAN+rVV10 relaxation (90 atoms, 2×2×2 k-mesh, 6 steps): 5.2 min on 16 vCPUs (Intel Xeon).", "r²SCAN+rVV10 single point with band energies, 4 runs (6 atoms): from 6 s (15 k-points, bands at 3 k-points) to 10 s (98 k-points, bands at 70 k-points) on 4 vCPUs (Intel Xeon), summing to 29 s.", "r²SCAN+rVV10 single point with band energies (90 atoms, 1 k-point, bands at 8 k-points): 2.7 min on 16 vCPUs (Intel Xeon).", "The learned potential PET-MAD, relaxations of the shaken end members, with the choice of their supercell (90 atoms): 34 s on 4 vCPUs (AMD EPYC).", "HSE06 single point with band energies, 4 runs (6 atoms, bands at 3 k-points): from 21 s to 29 s (both of those: 15 k-points) on 16 vCPUs (Intel Xeon), summing to 1.8 min.", "icet and the learned potential PET-MAD, search for a special quasirandom structure, and its relaxation to start DFT from (90 atoms): 59 s on 4 vCPUs (AMD EPYC).", "r²SCAN+rVV10+SOC single point with band energies, 2 runs (6 atoms, 15 k-points, bands at 3 k-points): 13 to 14 s each on 4 vCPUs (Intel Xeon).", "r²SCAN+rVV10+SOC single point with band energies (90 atoms, 1 k-point, bands at 2 k-points): 6.9 min on 16 vCPUs (Intel Xeon).", "HSE06 single point with unfolded bands (90 atoms, 1 k-point, bands at 3 k-points): 60 min on 32 vCPUs (Intel Xeon).", "Together these used 37 vCPU-hours.", "Of these, the runs added for a random alloy's supercell (methods run: r²SCAN+rVV10, a learned potential, HSE06, r²SCAN+rVV10+SOC) used 37 vCPU-hours.", "A calculation may also rest on runs that weren't added for it.", "Its runs, timed or not, include those on its pure end members."]}}